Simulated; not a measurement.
{"formula": "Rb2CaZn3F12", "space_group": "R-3m", "property": "magnetocrystalline anisotropy and orbital moments", "method": {"name": "r²SCAN with spin–orbit coupling, by second variation with a local stand-in for r²SCAN's exchange–correlation kernel in the spins' response", "program": "dft", "known_error": "On 20 ferromagnetic metals in our tests, given their measured structures and orders, it had the measured easy direction for 15 and the anisotropy constant within a factor of two for 10, but another order can reverse its sign."}, "notes": ["These values belong to the calculated collinear order, which may well not be the real one, and another order would have others.", "The finest k-mesh has 1,400 points, with 154 empty bands and a smearing of 0.1 eV.", "An element's sites are numbered as they come in the structure.", "The remaining notes are on the crystal's structure and ground state.", "Without a U, r²SCAN can turn an insulating oxide or halide with moments into a metal.", "r²SCAN can give a metal moments that are too large, or that the real one lacks, and can choose the wrong order."], "caution": "The crystal's structure or ground state is in some doubt; see the notes after the results.", "structure": {"cell": {"a": 7.445, "c": 17.279}, "sites": [["Rb", "6c", 0, 0, 0.3851], ["Ca", "3a", 0, 0, 0], ["Zn", "9d", 0.5, 0, 0.5], ["F", "18h", 0.1289, 0.8711, 0.1668], ["F", "18h", 0.1604, 0.8396, 0.9438]], "relaxed_in": "r²SCAN", "starting_structure": "a calculated one from the Alexandria database"}, "values": {"anisotropy_constant_MJ_per_m3": null}, "ground_state": {"method": "r²SCAN", "program": "dft", "energy_above_hull_meV_per_atom": 31, "magnetic_order": "ferromagnetic", "kind_of_order_is_decided_in_this_method": false}, "notes_on_the_results": {"notes": ["None of the figures below is given as a value, since it is an oxide or a halide that comes out as a metal, which is often false and then spoils the anisotropy.", "Spin–orbit coupling is added to the collinear state by second variation. In r²SCAN the spin moments within atomic spheres are Zn 0.23, F1 0.11, F2 0.11 μB. The net spin moment gives μ₀M = 0.08 T.", "The easy axis comes out as c. Spins at right angles to it, along a, cost 0.0229 meV per magnetic atom more, so K = 0.0398 MJ/m³, to within about 0.0013 from the k-points and their smearing.", "Orbital moments within atomic spheres, in second variation, with the spins along c and then along a, and positive where parallel to the atom's spin: Zn 0.012 and 0.020 μB.", "The remaining notes are on the crystal's structure and ground state.", "The magnetic order is undecided, since the lowest states are too close to rank with confidence.", "The ground state's Fermi level lies about 0.5 eV below a gap of about 5.7 eV, with 2 holes between them for every 18 atoms."]}, "run_times": {"this_property": ["r²SCAN single point with force-theorem magnetic anisotropy, 2 runs (18 atoms, 175 k-points, spin-polarised): 54 s and 3.0 min (1,400-point k-mesh for the non-self-consistent bands) on 16 vCPUs (Intel Xeon).", "pymatgen, Ewald sums of magnetic dipoles: 1 s on 4 vCPUs (AMD EPYC).", "Together these used 62 vCPU-minutes."]}}